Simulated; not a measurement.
{"series": "Exchange of hydroxide, oxide or water for C₂H₈O₇P₂, to give M(IV) with 1 × 1-hydroxyethane-1,1-diphosphonate, at a net charge of +2", "what_changes": "the element M", "about": "These values are gathered from the members' own records, and the series may have further members that aren't given here. A pair of members is compared in the methods that have both. The methods disagree on it if two put it in opposite orders, each by more than any stated margin, and it's otherwise too close to tell if one is within that margin. Signs are counted likewise. A percentage is null where the mean size is within the margin. Agreement between methods doesn't show that they're right.", "quantities": [{"quantity": "log₁₀ K of exchange, with 12 outer waters", "methods_and_checks": ["Single points in def2-TZVPD and SMD water, with any CCSD(T) in a local approximation (DLPNO) and near its basis limit, on B3LYP-D4's structures and vibrations of the lowest forms that a learned potential proposed, at 25 °C. Any CCSD(T) has ωB97M-V's outer waters. All methods share their arrangements, which scatter by about 6 kJ/mol a solute, so small differences between members may be chance. We found too few measured constants of this sort to check it. As a rough guide, this is the check of our binding constants. Against 553 binding constants that were measured, or follow from measured constants, ωB97M-V's values with 12 outer waters were 2.5 powers of ten off on average (50% of their mean size), with a mean error of +1.8."], "members": [{"member": "Ti", "note": "[TiO(H₂O)₅]²⁺ + C₂H₈O₇P₂ ⇌ [Ti(C₂H₈O₇P₂)(OH)₂(H₂O)₂]²⁺ + 2 H₂O. Its record lists a doubt.", "ωB97M-V": 5.6, "PBE0-D3(BJ)": 6.8, "r²SCAN-D4": 7.0}, {"member": "Zr", "note": "[Zr(OH)₂(H₂O)₆]²⁺ + C₂H₈O₇P₂ ⇌ [Zr(C₂H₆O₇P₂)(H₂O)₆]²⁺ + 2 H₂O.", "ωB97M-V": 7.1, "PBE0-D3(BJ)": 8.2, "r²SCAN-D4": 4.9}, {"member": "Hf", "note": "[Hf(OH)₂(H₂O)₆]²⁺ + C₂H₈O₇P₂ ⇌ [Hf(C₂H₆O₇P₂)(H₂O)₆]²⁺ + 2 H₂O.", "ωB97M-V": 13.4, "PBE0-D3(BJ)": 12.5, "r²SCAN-D4": 9.7}], "agreement": {"margin": 0.5, "all methods": {"on_each_member's_sign": {"agree": 3, "disagree": 0}, "on_each_pair's_order": {"agree": 2, "disagree": 1}}, "PBE0-D3(BJ) against ωB97M-V": {"on_each_member's_sign": {"agree": 3, "disagree": 0}, "on_each_pair's_order": {"agree": 3, "disagree": 0}, "mean_difference": 0.467, "mean_absolute_difference_as_percent_of_the_mean_size": 12.3, "mean_absolute_difference_in_changes_between_members_as_percent_of_their_mean_size": 26.9}, "r²SCAN-D4 against ωB97M-V": {"on_each_member's_sign": {"agree": 3, "disagree": 0}, "on_each_pair's_order": {"agree": 2, "disagree": 1}, "mean_difference": -1.5, "mean_absolute_difference_as_percent_of_the_mean_size": 28.0, "mean_absolute_difference_in_changes_between_members_as_percent_of_their_mean_size": 65.4}}}, {"quantity": "log₁₀ K of exchange, with no outer waters", "methods_and_checks": ["Single points in def2-TZVPD and SMD water, with any CCSD(T) in a local approximation (DLPNO) and near its basis limit, on B3LYP-D4's structures and vibrations of the lowest forms that a learned potential proposed, at 25 °C. Each species' form was chosen by ωB97M-V, allowing for outer waters, and so needn't be its lowest without them, or in another method. We found too few measured constants of this sort to check it. As a rough guide, this is the check of our binding constants. Against 553 binding constants that were measured, or follow from measured constants, ωB97M-V's values with no outer waters were 9.3 powers of ten off on average (185% of their mean size), with a mean error of +9.3."], "members": [{"member": "Ti", "note": "[TiO(H₂O)₅]²⁺ + C₂H₈O₇P₂ ⇌ [Ti(C₂H₈O₇P₂)(OH)₂(H₂O)₂]²⁺ + 2 H₂O. Its record lists a doubt.", "ωB97M-V": 2.3, "PBE0-D3(BJ)": 3.7, "r²SCAN-D4": 3.6, "LC-ωPBE-D3(BJ)": 2.8}, {"member": "Zr", "note": "[Zr(OH)₂(H₂O)₆]²⁺ + C₂H₈O₇P₂ ⇌ [Zr(C₂H₆O₇P₂)(H₂O)₆]²⁺ + 2 H₂O.", "ωB97M-V": 16.2, "PBE0-D3(BJ)": 16.7, "r²SCAN-D4": 14.6, "LC-ωPBE-D3(BJ)": 18.5}, {"member": "Hf", "note": "[Hf(OH)₂(H₂O)₆]²⁺ + C₂H₈O₇P₂ ⇌ [Hf(C₂H₆O₇P₂)(H₂O)₆]²⁺ + 2 H₂O.", "ωB97M-V": 18.3, "PBE0-D3(BJ)": 18.5, "r²SCAN-D4": 16.6, "LC-ωPBE-D3(BJ)": 20.4}], "agreement": {"margin": 0.5, "all methods": {"on_each_member's_sign": {"agree": 3, "disagree": 0}, "on_each_pair's_order": {"agree": 3, "disagree": 0}}, "PBE0-D3(BJ) against ωB97M-V": {"on_each_member's_sign": {"agree": 3, "disagree": 0}, "on_each_pair's_order": {"agree": 3, "disagree": 0}, "mean_difference": 0.7, "mean_absolute_difference_as_percent_of_the_mean_size": 5.7, "mean_absolute_difference_in_changes_between_members_as_percent_of_their_mean_size": 7.5}, "r²SCAN-D4 against ωB97M-V": {"on_each_member's_sign": {"agree": 3, "disagree": 0}, "on_each_pair's_order": {"agree": 3, "disagree": 0}, "mean_difference": -0.667, "mean_absolute_difference_as_percent_of_the_mean_size": 12.5, "mean_absolute_difference_in_changes_between_members_as_percent_of_their_mean_size": 18.8}, "LC-ωPBE-D3(BJ) against ωB97M-V": {"on_each_member's_sign": {"agree": 3, "disagree": 0}, "on_each_pair's_order": {"agree": 3, "disagree": 0}, "mean_difference": 1.63, "mean_absolute_difference_as_percent_of_the_mean_size": 13.3, "mean_absolute_difference_in_changes_between_members_as_percent_of_their_mean_size": 11.3}}}, {"quantity": "the product's shortest bond from the centre to that ligand, in Å", "methods_and_checks": ["B3LYP-D4 in C-PCM water, with no outer waters. Each species' form was chosen by ωB97M-V, allowing for outer waters, and so needn't be its lowest without them, or in another method."], "members": [{"member": "Ti", "note": "In [Ti(C₂H₈O₇P₂)(OH)₂(H₂O)₂]²⁺.", "B3LYP-D4": 2.083}, {"member": "Zr", "note": "In [Zr(C₂H₆O₇P₂)(H₂O)₆]²⁺.", "B3LYP-D4": 2.065}, {"member": "Hf", "note": "In [Hf(C₂H₆O₇P₂)(H₂O)₆]²⁺.", "B3LYP-D4": 2.086}]}]}